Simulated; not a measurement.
{"formula": "Fe3AuAl4", "space_group": "P4/mmm", "property": "magnetic moments under pressure", "method": {"name": "r²SCAN, from cells of slightly less and more volume with the shape and atoms relaxed, at 0 K", "program": "dft", "known_error": "In our tests of r²SCAN on three strongly magnetic metals, the net moment's fall with pressure was within 12% of the measured one in two of them, but three times too small in YFe₂, and in 29 crystals whose d ln m/d ln V was 1 or more, another meta-GGA found no magnetic order in half, and typically differed by a factor of two in the rest."}, "notes": ["The values leave out spin–orbit coupling.", "The remaining notes are on the crystal's structure and ground state.", "r²SCAN puts the magnetic metals Cr, Fe and Co too low in energy beside many of their compounds, so one that has been made can seem unstable, most of all where that element is among its competing phases.", "r²SCAN can give a metal moments that are too large, or that the real one lacks, and can choose the wrong order."], "caution": "Some of these results are doubtful; see the notes after them.", "values": {"log_moment_slope_with_log_volume": 2.3, "hydrostatic_bulk_modulus_GPa": 131}, "structure": {"cell": {"a": 4.108, "c": 6.222}, "sites": [["Fe", "1a", 0, 0, 0], ["Fe", "1b", 0, 0, 0.5], ["Fe", "1c", 0.5, 0.5, 0], ["Au", "1d", 0.5, 0.5, 0.5], ["Al", "4i", 0, 0.5, 0.2206]], "relaxed_in": "r²SCAN", "starting_structure": "a calculated one from the Alexandria database"}, "ground_state": {"method": "r²SCAN", "program": "dft", "energy_above_hull_meV_per_atom": 85, "magnetic_order": "ferrimagnetic"}, "notes_on_the_results": {"notes": ["Those differ slightly, which adds to the error of any difference between the runs, and can by itself fail a check.", "With 2% less and more volume (steps of 0.02 in ln V), and the shape and atoms relaxed, in the same magnetic order, the pressure changes by +2.73 and −2.52 GPa, which is a bulk modulus of 131 GPa. Each 1% of volume changes a by 0.32% and c by 0.36%.", "The integral of the spin density's size, which is 0.78 μB per atom, changes by −4.84% when squeezed and by +4.37% when stretched, so d ln m/d ln V is 2.30. The net moment changes by −0.106 and +0.088 μB per formula unit.", "Its elastic constants didn't settle whether the structure is mechanically stable, and these results are for it with its symmetry kept.", "The remaining notes are on the crystal's structure and ground state.", "Against the structure on which the magnetic orders were first compared, the lowest one's relaxation strains the crystal by up to 1.8%."]}, "run_times": {"this_property": ["r²SCAN relaxation in a fixed cell, 6 runs (8 atoms, 810 k-points, spin-polarised): from 9 s (1 step) to 20 s (3 steps) on 16 vCPUs (AMD EPYC), summing to 89 s.", "r²SCAN relaxation in a fixed cell (8 atoms, 810 k-points, spin-polarised, 3 steps): 48 s on 16 vCPUs (AMD EPYC).", "Together these used 37 vCPU-minutes."]}}